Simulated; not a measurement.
{"formula": "PtSi64", "space_group": "P-43m", "property": "electric field gradients and quadrupole couplings", "method": {"name": "r²SCAN", "program": "dft", "known_error": "In our tests on 74 crystals, 83 quadrupole couplings of various elements lay typically 10% from the measured ones, and within 25% four times in five, though small ones can be far off."}, "notes": ["The gradients are for atoms at rest. Vzz is the tensor's principal value of largest size. A site's number counts its element's sites in the structure's order.", "Spin–orbit coupling is left out, which can move the gradients at and beside Pt. In our tests it moved some heavy elements' by next to nothing, and Bi's in Bi₂Se₃ by over half.", "The remaining notes are on the crystal's structure and ground state.", "In an intermetallic compound, boride, carbide or silicide of a transition metal, the gap in r²SCAN can be too wide as well as too narrow."], "caution": "Some of these results are doubtful; see the notes after them.", "structure": {"cell": {"a": 10.911}, "sites": [["Pt", "1a", 0, 0, 0], ["Si", "4e", 0.1305, 0.1305, 0.1305], ["Si", "4e", 0.2537, 0.2537, 0.2537], ["Si", "4e", 0.625, 0.625, 0.625], ["Si", "4e", 0.7499, 0.7499, 0.7499], ["Si", "6f", 0.2517, 0, 0], ["Si", "6g", 0.2501, 0.5, 0.5], ["Si", "12h", 0.2498, 0.5, 0], ["Si", "12i", 0.1254, 0.1254, 0.625], ["Si", "12i", 0.3758, 0.3758, 0.1245]], "relaxed_in": "r²SCAN", "starting_structure": "a calculated one from the Open Quantum Materials Database"}, "values": {"sites": {"Pt": {"Vzz_1e21_V_per_m2": 0.0}, "Si1": {"Vzz_1e21_V_per_m2": -0.68, "asymmetry": 0.0, "Vzz_axis": "along ⟨111⟩ (along its bonds to Pt and Si)"}, "Si2": {"Vzz_1e21_V_per_m2": 1.23, "asymmetry": 0.0, "Vzz_axis": "along ⟨111⟩ (towards a neighbouring Si)"}, "Si3": {"Vzz_1e21_V_per_m2": -0.006, "asymmetry": 0.0, "Vzz_axis": "along ⟨111⟩ (towards a neighbouring Si)"}, "Si4": {"Vzz_1e21_V_per_m2": 0.038, "asymmetry": 0.0, "Vzz_axis": "along ⟨111⟩ (towards a neighbouring Si)"}, "Si5": {"Vzz_1e21_V_per_m2": 2.17, "asymmetry": 0.28, "Vzz_axis": "along ⟨100⟩"}, "Si6": {"Vzz_1e21_V_per_m2": 0.09, "asymmetry": 0.37, "Vzz_axis": "along ⟨110⟩"}, "Si7": {"Vzz_1e21_V_per_m2": -0.155, "asymmetry": 0.8, "Vzz_axis": "at 36° to its shortest bond (to Si)"}, "Si8": {"Vzz_1e21_V_per_m2": -0.156, "asymmetry": 0.82, "Vzz_axis": "along ⟨111⟩ (towards a neighbouring Si)"}, "Si9": {"Vzz_1e21_V_per_m2": 0.119, "asymmetry": 0.6, "Vzz_axis": "at 17° to its shortest bond (to Si)"}}}, "ground_state": {"method": "r²SCAN", "program": "dft", "energy_above_hull_meV_per_atom": 43, "magnetic_order": "none"}, "notes_on_the_results": {"notes": ["By Löwdin's projections, Si1's p orbital along the axis of Vzz holds 0.97 electrons, and the two across it 0.95 each on average; Si2's p orbital along the axis of Vzz holds 0.89 electrons, and the two across it 0.94 each on average; Si5's p orbital along the axis of Vzz holds 0.89 electrons, and the two across it 0.96 each on average. These counts move charge from anions to cations, so they compare only between sites with like neighbours, and to about 0.03 electron. In our tests an imbalance of under 0.2 electron followed the gradient poorly.", "Where the asymmetry is near 1, Vzz's sign and axis say little.", "The remaining notes are on the crystal's structure and ground state.", "The ground state's band edges weren't searched for again with spin–orbit coupling, so its gap with that may be too wide."]}, "run_times": {"this_property": ["r²SCAN single point with electric field gradients (65 atoms, 32 k-points): 28 s on 16 vCPUs (AMD EPYC).", "r²SCAN single point (65 atoms, 32 k-points): 30 s on 16 vCPUs (AMD EPYC).", "Together these used 15 vCPU-minutes."]}}